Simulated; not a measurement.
{"formula": "La2Co2Cu", "space_group": "Immm", "property": "magnetocrystalline anisotropy and orbital moments", "method": {"name": "r²SCAN with spin–orbit coupling, in the projected form, by second variation, summed by tetrahedra", "program": "dft", "known_error": "On 20 ferromagnetic metals in our tests, given their measured structures and orders, it had the measured easy direction for 16 and the anisotropy constant within a factor of two for 10, but another order can reverse its sign. r²SCAN has no unique form for spins that can tilt. On 60 random magnets with small cells, in the DFT code but with smearing, older PAW data and coarser k-meshes, the spin–orbit part in its multicollinear form, which we trust less, differed from the projected form's by a median of 21%, and had the other sign for 6. In the projected form, second variation came within 10% of self-consistent runs for 56 of the 58 of those that had both."}, "notes": ["These values belong to the calculated collinear order, which may well not be the real one, and another order would have others.", "The anisotropy is for 0 K, and includes the dipolar energy. We haven't tested the orbital moments against measurements.", "The remaining notes are on the crystal's structure and ground state.", "r²SCAN puts the magnetic metals Cr, Fe and Co too low in energy beside many of their compounds, so one that has been made can seem unstable, most of all where that element is among its competing phases.", "r²SCAN can give a metal moments that are too large, or that the real one lacks, and can choose the wrong order."], "caution": "The crystal's structure or ground state is in some doubt; see the notes after the results.", "values": {"anisotropy_constant_MJ_per_m3": 0.23, "anisotropy_energy_meV_per_magnetic_atom": 0.073, "easy_axis": "a", "hard_axis": "b", "direction_is_clear_of_the_k_point_error": true, "orbital_moments_μB": {"spins along a": {"La": 0.004, "Co": 0.075}, "spins along c": {"La": -0.007, "Co": 0.076}}}, "structure": {"cell": {"a": 4.557, "b": 4.802, "c": 9.137}, "sites": [["La", "4i", 0, 0, 0.3106], ["Co", "4g", 0, 0.2503, 0], ["Cu", "2b", 0, 0.5, 0.5]], "relaxed_in": "r²SCAN", "starting_structure": "a guess, made by putting other elements into a known structure and scaling its cell"}, "ground_state": {"method": "r²SCAN", "program": "dft", "energy_above_hull_meV_per_atom": 87, "magnetic_order": "antiferromagnetic"}, "notes_on_the_results": {"notes": ["In the calculated order, spins are parallel out to 4.80 Å, and opposed in all of the Co–Co pairs at 5.11 Å and in none at 5.15 Å. The real crystal's pattern can be another.", "Spin–orbit coupling is added to the collinear state by second variation. In r²SCAN the spin moments within atomic spheres are La ±0.05, Co ±1.53 μB.", "The easiest direction is a. Spins along c cost 0.073 meV per magnetic atom more, and along b, the hardest, 0.133. The barrier between the first two is K = 0.235 MJ/m³, to within about 0.023 from the k-points and how they are summed.", "In meV per magnetic atom, the energy along c less that along a is made of +0.060 from spin–orbit coupling in second variation with smearing, +0.005 from removing the smearing and +0.008 from the dipolar fields between the atoms (without a sample's shape). Half the change in each element's spin–orbit energy is La +0.036, Co +0.007, Cu +0.013. That splits what two elements cause together equally between them, and would add up to the first part if second order were exact.", "Orbital moments are means over a site's atoms, projected on orthogonalised (Löwdin) atomic orbitals, in second variation, and positive where parallel to the atom's spin.", "The dipolar part is summed over the spin density of the run without spin–orbit coupling. It leaves out each atom's field on itself, taking an atom to be all the points that lie nearest to it. With touching spheres as the atoms, it would be +0.010 meV per magnetic atom, in place of +0.008.", "In its projected form, r²SCAN sees the spin density only along the direction that is being tested, so a tilt of the spins away from that direction has no exchange field.", "The finest k-mesh has 1,728 points. The directions' energies are summed on it by tetrahedra, which have no smearing but converge more slowly with the k-mesh. The density, the spin and orbital moments and the elements' shares have a Gaussian smearing of 0.1 eV. The PAW data and the cutoff, of 561 eV, are the defaults of the DFT code.", "The remaining notes are on the crystal's structure and ground state.", "The crystal's relaxation moved far from the starting structure."]}, "run_times": {"this_property": ["r²SCAN single point (10 atoms, 216 k-points, spin-polarised): 40 s on 4 vCPUs (Intel Xeon).", "NumPy and SciPy, dipolar sum over the spin density: 7 s on 4 vCPUs (Intel Xeon).", "r²SCAN single point with force-theorem magnetic anisotropy, continued from the converged state (10 atoms, 216 k-points, 1,728-point k-mesh for the non-self-consistent bands, spin-polarised): 9.1 min on 4 vCPUs (Intel Xeon).", "Together these used 39 vCPU-minutes."]}}